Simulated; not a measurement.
{"formula": "MgMnInO4", "space_group": "P4_122", "property": "phonon spectrum", "method": {"name": "harmonic phonons by finite displacements in r²SCAN+U", "program": "The DFT code for the forces and phonopy 4.13 for the interpolation, with our own scripts for the force constants and sums", "known_error": "In our tests of r²SCAN on magnetic insulators, mostly with a U, the highest optical frequency at Γ, without any longitudinal shift, was typically 1% from the measured one and at worst 35% (17 crystals), and the entropy, which lacks the spins' part, up to 22% too low (4)."}, "notes": ["The force constants are from frozen waves at 6 distinct wavevectors, on a superlattice that is at least 12 Å across.", "The LO–TO splitting is from Born charges and ε∞ found by perturbation theory with PBEsol+U, on the crystal as relaxed in PBEsol+U, with a U of 3.9 eV on Mn, so the longitudinal modes and the highest frequency are less sure than the rest.", "The optical frequencies at Γ are without the shift of the longitudinal modes.", "The sums over the modes are given whether or not the crystal survives to each temperature, and leave out anharmonicity, thermal expansion and the spins' part.", "An instability between the calculated wavevectors could be missed, as could a weak one to a uniform strain.", "The Debye temperature is that of a Debye spectrum with the same mean frequency, and can lie far from the usual one, which rests on the sound waves.", "The dispersion's lines are in the reciprocal axes of the conventional cell, and run from Γ up to the wave that doubles the primitive cell. A point with * is interpolated, which is least sure for the lowest branches, and can make a real mode imaginary. At ζ = 0 the longitudinal modes have their shift for that direction.", "The remaining notes are on the crystal's structure and ground state.", "In our tests on oxides, the gap in r²SCAN with a U missed measured ones by 0.5 eV on average, and was about as often too wide as too narrow.", "r²SCAN+U can choose the wrong magnetic order, or give one to a crystal that really has none."], "values": {"has_imaginary_modes": false, "highest_frequency_cm-1": 673, "optical_frequencies_at_gamma_cm-1": [94, 96, 98, 98, 104, 116, 161, 162, 162, 166, 172, 189, 189, 204, 204, 212, 221, 222, 248, 257, 257, 265, 265, 266, 266, 271, 283, 283, 286, 300, 300, 300, 307, 314, 314, 327, 333, 333, 334, 345, 347, 363, 372, 372, 376, 379, 379, 394, 394, 429, 439, 448, 454, 456, 456, 458, 463, 463, 474, 474, 484, 484, 494, 494, 506, 519, 529, 536, 536, 558, 558, 560, 561, 568, 593, 597, 597, 600, 623, 623, 635], "highest_longitudinal_frequency_at_gamma_cm-1": 665, "frequencies_at_zone_boundary_cm-1": {"Z": [65, 65, 65, 65, 98, 98, 100, 100, 120, 120, 154, 154, 179, 179, 184, 184, 204, 204, 215, 215, 240, 240, 255, 255, 261, 261, 274, 274, 278, 278, 282, 282, 309, 309, 316, 316, 316, 316, 329, 329, 340, 340, 349, 349, 351, 351, 381, 381, 383, 383, 419, 419, 443, 443, 450, 450, 457, 457, 467, 467, 475, 475, 475, 475, 498, 498, 507, 507, 526, 526, 533, 533, 558, 558, 565, 565, 599, 599, 603, 603, 604, 604, 634, 634], "X": [71, 79, 88, 89, 104, 106, 117, 126, 129, 148, 153, 162, 177, 183, 184, 188, 191, 205, 207, 212, 233, 252, 253, 255, 265, 275, 277, 286, 290, 296, 296, 301, 302, 307, 310, 312, 317, 322, 334, 339, 345, 345, 347, 358, 371, 374, 376, 381, 381, 382, 388, 401, 412, 417, 427, 432, 444, 449, 452, 455, 472, 473, 479, 488, 490, 499, 513, 517, 532, 542, 548, 548, 554, 557, 560, 572, 583, 591, 602, 610, 613, 626, 643, 673], "R": [80, 80, 80, 80, 95, 95, 123, 123, 134, 134, 156, 156, 184, 184, 195, 195, 200, 200, 205, 205, 247, 247, 258, 258, 261, 261, 283, 283, 294, 294, 295, 295, 304, 304, 314, 314, 324, 324, 327, 327, 342, 342, 354, 354, 371, 371, 381, 381, 389, 389, 396, 396, 417, 417, 424, 424, 444, 444, 454, 454, 471, 471, 484, 484, 494, 494, 515, 515, 535, 535, 548, 548, 555, 555, 561, 561, 595, 595, 604, 604, 618, 618, 658, 658], "M": [92, 93, 98, 98, 125, 125, 138, 152, 152, 152, 171, 171, 190, 195, 202, 202, 204, 204, 204, 227, 239, 250, 250, 256, 260, 264, 264, 265, 267, 285, 285, 287, 302, 305, 305, 307, 314, 318, 318, 335, 345, 358, 361, 361, 367, 395, 395, 399, 403, 403, 408, 409, 412, 412, 412, 437, 439, 448, 449, 449, 482, 494, 494, 505, 519, 519, 521, 526, 529, 541, 541, 552, 556, 556, 558, 561, 588, 588, 588, 597, 618, 632, 632, 632], "A": [99, 99, 104, 104, 121, 121, 138, 138, 153, 153, 166, 166, 193, 193, 194, 194, 199, 199, 224, 224, 250, 250, 255, 255, 261, 261, 272, 272, 273, 273, 289, 289, 291, 291, 310, 310, 320, 320, 338, 338, 355, 355, 355, 355, 374, 374, 381, 381, 389, 389, 412, 412, 430, 430, 434, 434, 440, 440, 450, 450, 483, 483, 510, 510, 518, 518, 520, 520, 521, 521, 550, 550, 558, 558, 559, 559, 591, 591, 601, 601, 613, 613, 636, 636]}, "dispersion_cm-1": {"(ζ, 0, 0)": {"ζ = 0": [0, 0, 0, 94, 96, 98, 98, 104, 116, 161, 162, 162, 166, 172, 189, 189, 204, 204, 212, 221, 222, 248, 257, 257, 265, 265, 266, 266, 271, 283, 283, 286, 300, 300, 302, 307, 314, 327, 329, 333, 334, 334, 345, 347, 363, 372, 372, 376, 379, 380, 394, 395, 429, 439, 448, 454, 456, 458, 463, 463, 474, 474, 484, 484, 494, 494, 506, 516, 519, 529, 536, 556, 558, 560, 561, 568, 589, 593, 597, 600, 607, 623, 635, 665], "ζ = 1/4*": [38, 51, 92, 92, 95, 103, 111, 123, 123, 141, 155, 162, 170, 175, 184, 191, 199, 202, 209, 212, 230, 245, 257, 261, 266, 270, 272, 277, 284, 287, 290, 295, 297, 305, 310, 314, 319, 324, 328, 332, 342, 346, 348, 350, 363, 364, 372, 376, 378, 385, 386, 396, 426, 427, 441, 447, 449, 455, 459, 466, 467, 470, 470, 482, 485, 501, 517, 525, 528, 534, 542, 548, 558, 559, 562, 564, 590, 592, 601, 607, 614, 618, 638, 669], "ζ = 1/2": [71, 79, 88, 89, 104, 106, 117, 126, 129, 148, 153, 162, 177, 183, 184, 188, 191, 205, 207, 212, 233, 252, 253, 255, 265, 275, 277, 286, 290, 296, 296, 301, 302, 307, 310, 312, 317, 322, 334, 339, 345, 345, 347, 358, 371, 374, 376, 381, 381, 382, 388, 401, 412, 417, 427, 432, 444, 449, 452, 455, 472, 473, 479, 488, 490, 499, 513, 517, 532, 542, 548, 548, 554, 557, 560, 572, 583, 591, 602, 610, 613, 626, 643, 673]}, "(ζ, ζ, 0)": {"ζ = 0": [0, 0, 0, 94, 96, 98, 98, 104, 116, 161, 162, 162, 166, 172, 189, 189, 204, 204, 212, 221, 222, 248, 257, 257, 265, 265, 266, 266, 271, 283, 283, 286, 300, 300, 302, 307, 314, 327, 329, 333, 334, 334, 345, 347, 363, 372, 372, 376, 379, 380, 394, 395, 429, 439, 448, 454, 456, 458, 463, 463, 474, 474, 484, 484, 494, 494, 506, 516, 519, 529, 536, 556, 558, 560, 561, 568, 589, 593, 597, 600, 607, 623, 635, 665], "ζ = 1/4*": [68, 76, 100, 104, 109, 117, 118, 127, 127, 145, 157, 160, 168, 175, 189, 194, 199, 207, 208, 223, 230, 245, 251, 254, 260, 265, 273, 278, 285, 288, 295, 297, 301, 308, 312, 313, 324, 325, 327, 332, 352, 354, 356, 358, 363, 364, 368, 370, 377, 384, 392, 395, 418, 427, 432, 441, 444, 464, 466, 468, 472, 473, 476, 481, 494, 506, 515, 523, 525, 538, 542, 553, 555, 560, 564, 566, 590, 594, 600, 603, 605, 630, 637, 656], "ζ = 1/2": [92, 93, 98, 98, 125, 125, 138, 152, 152, 152, 171, 171, 190, 195, 202, 202, 204, 204, 204, 227, 239, 250, 250, 256, 260, 264, 264, 265, 267, 285, 285, 287, 302, 305, 305, 307, 314, 318, 318, 335, 345, 358, 361, 361, 367, 395, 395, 399, 403, 403, 408, 409, 412, 412, 412, 437, 439, 448, 449, 449, 482, 494, 494, 505, 519, 519, 521, 526, 529, 541, 541, 552, 556, 556, 558, 561, 588, 588, 588, 597, 618, 632, 632, 632]}, "(0, 0, ζ)": {"ζ = 0": [0, 0, 0, 94, 96, 98, 98, 104, 116, 161, 162, 162, 166, 177, 189, 189, 204, 204, 212, 221, 222, 250, 257, 257, 265, 265, 266, 266, 279, 283, 283, 286, 300, 300, 307, 314, 314, 323, 327, 333, 333, 334, 347, 348, 363, 372, 376, 379, 379, 394, 394, 429, 439, 448, 454, 456, 456, 458, 463, 463, 474, 474, 483, 484, 494, 494, 500, 506, 519, 529, 536, 536, 558, 558, 561, 568, 593, 597, 597, 600, 600, 623, 623, 635], "ζ = 1/4*": [34, 34, 55, 86, 88, 97, 101, 103, 115, 149, 154, 160, 174, 179, 183, 190, 197, 209, 212, 218, 226, 251, 254, 257, 262, 265, 267, 273, 278, 279, 282, 285, 299, 308, 311, 316, 319, 319, 324, 333, 334, 339, 345, 348, 358, 363, 376, 378, 384, 388, 405, 429, 436, 449, 452, 453, 457, 461, 461, 467, 468, 479, 481, 481, 487, 503, 504, 506, 521, 530, 532, 536, 557, 560, 562, 568, 595, 597, 600, 600, 602, 613, 630, 635], "ζ = 1/2": [65, 65, 65, 65, 98, 98, 100, 100, 120, 120, 154, 154, 179, 179, 184, 184, 204, 204, 215, 215, 240, 240, 255, 255, 261, 261, 274, 274, 278, 278, 282, 282, 309, 309, 316, 316, 316, 316, 329, 329, 340, 340, 349, 349, 351, 351, 381, 381, 383, 383, 419, 419, 443, 443, 450, 450, 457, 457, 467, 467, 475, 475, 475, 475, 498, 498, 507, 507, 526, 526, 533, 533, 558, 558, 565, 565, 599, 599, 603, 603, 604, 604, 634, 634]}}, "density_of_states": {"bin_width_cm-1": 40, "percent_of_modes": [0, 1, 6, 5, 7, 4, 9, 11, 8, 9, 6, 8, 6, 8, 5, 5, 2]}, "mean_frequency_cm-1": 357, "mean_frequency_by_element_cm-1": {"Mg": 322, "Mn": 279, "In": 177, "O": 430}, "debye_temperature_of_the_mean_frequency_K": 685, "widest_gap_cm-1": 11, "branch_groups": [{"branches": 76, "range_cm-1": [0, 572], "kinetic_energy_percent": {"O": 54, "In": 16, "Mn": 15, "Mg": 15}}, {"branches": 8, "range_cm-1": [583, 673], "kinetic_energy_percent": {"O": 86}}], "zero_point_energy_meV_per_atom": 66.4, "vibrational_free_energy_meV_per_atom": {"50 K": 66, "100 K": 65, "200 K": 58, "298 K": 43, "600 K": -38, "1000 K": -202}, "vibrational_entropy_J_per_K_mol_atoms": {"50 K": 0.8, "100 K": 3.6, "200 K": 10.9, "298 K": 17.8, "600 K": 32.9, "1000 K": 45.1}, "isochoric_heat_capacity_J_per_K_mol_atoms": {"50 K": 2.0, "100 K": 6.6, "200 K": 14.9, "298 K": 19.2, "600 K": 23.2, "1000 K": 24.3}, "isochoric_specific_heat_at_298_K_J_per_g_K": 0.521, "mean_on_site_force_constant_N_per_m": {"Mg": 166, "Mn": 311, "In": 296, "O": 191}, "rms_displacement_along_one_axis_at_298_K_Å": {"Mg": 0.074, "Mn": 0.064, "In": 0.068, "O": 0.075}, "rms_displacement_along_one_axis_at_0_K_Å": {"Mg": 0.05, "Mn": 0.038, "In": 0.033, "O": 0.054}, "rms_displacement_by_axis_at_298_K_Å": {"Mg": {"c": 0.076, "perpendicular to c": 0.074}, "Mn": {"c": 0.069, "perpendicular to c": 0.061}, "In": {"c": 0.073, "perpendicular to c": 0.066}, "O": {"c": 0.079, "perpendicular to c": 0.073}}}, "structure": {"cell": {"a": 6.05, "c": 9.06}, "sites": [["Mg", "4c", 0.243, 0.243, 0.375], ["Mn", "4a", 0, 0.2422, 0], ["In", "4b", 0.5, 0.2405, 0], ["O", "8d", 0.0185, 0.2301, 0.7551], ["O", "8d", 0.2325, 0.4773, -0.0023]], "relaxed_in": "r²SCAN+U (U = 1.7 eV on Mn)", "starting_structure": "a calculated one from the Open Quantum Materials Database"}, "ground_state": {"method": "r²SCAN+U", "program": "dft", "energy_above_hull_meV_per_atom": 62, "magnetic_order": "antiferromagnetic"}, "notes_on_the_results": {"notes": ["The zone's boundary is listed only where a wave doubles the cell. The softest mode there has 52% of its kinetic energy on In, 22% on O and 18% on Mn, and moves the atoms mostly perpendicular to c. In moves furthest.", "The forces are those of its calculated antiferromagnetic order at 0 K."]}, "run_times": {"this_property": ["r²SCAN+U single point, 101 runs (spin-polarised): from 28 s (56 atoms, 32 k-points) to 5.7 min (112 atoms, 16 k-points) on 16 vCPUs, summing to 2.8 h.", "PBEsol+U single point, 3 runs (56 atoms, spin-polarised): from 14 s (3×3×3 k-mesh) to 20 s (54 k-points) on 16 vCPUs, summing to 50 s.", "PBEsol+U search for the lowest filling of the orbitals (56 atoms, 4 k-points, spin-polarised, light settings): 18 s on 4 vCPUs (AMD EPYC).", "PBEsol+U relaxation (56 atoms, 3×3×3 k-mesh, spin-polarised, 6 steps): 29 s on 16 vCPUs (AMD EPYC).", "PBEsol+U single point with band energies, 3 runs (56 atoms, 54 k-points, spin-polarised): from 25 s (bands at 9 k-points) to 3.1 min (bands at 53 k-points) on 16 vCPUs, summing to 4.6 min.", "PBEsol+U DFPT permittivity and Born charges with their ground state (56 atoms, 36 k-points, further k-points of its own for the field's response, spin-polarised): 71 s on 16 vCPUs (AMD EPYC).", "phonopy, phonon spectrum and thermal properties from given force constants (28 atoms): 5 s on 4 vCPUs (AMD EPYC).", "phonopy, phonon density of states from given force constants (28 atoms): 3 s on 4 vCPUs (AMD EPYC).", "phonopy, phonon dispersion from given force constants (28 atoms): 2 s on 4 vCPUs (AMD EPYC).", "Together these used 46 vCPU-hours."]}}